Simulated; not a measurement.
{"formula": "Nb2Co3Rh3", "space_group": "Pmmm", "property": "magnetic ground state among collinear orders", "method": {"name": "r²SCAN", "program": "dft", "known_error": "On metals of V to Ni other than oxides and halides in our tests, it told rightly whether a magnet has a net moment or is an antiferromagnet in 82 of 96, made strong magnets' net moments 14% too large on average, and gave moments to 13 of 22 that have no magnetic order. Its competing phases and elements may have used any of our builds. Put on one zero, their energies agreed within 0.13 meV per atom in nine of ten, but about one magnetic run in fifty ended in another state."}, "notes": ["The moments are spins alone, and a site's is that within a sphere whose radius is about 0.4 of its atom's shortest bond.", "A label such as Co1 counts that element's sites, in the structure's order.", "Moments that are too large can reverse the polarisation's sign, as they do in iron.", "r²SCAN puts the magnetic metals Cr, Fe and Co too low in energy beside many of their compounds, so one that has been made can seem unstable, most of all where that element is among its competing phases.", "In our tests r²SCAN made most magnetic metals' net moments too large, a few by over half. A weak moment can be several times too large, and even a large one may not be real."], "caution": "Some of these results are doubtful; see the notes after them.", "values": {"magnetic_order": "ferromagnetic", "kind_of_order_is_decided_in_this_method": true, "net_moment_μB_per_formula_unit": 3.38, "magnetisation_T": 0.37, "site_moments_μB": {"Nb": -0.32, "Co1": 1.25, "Co2": 1.37, "Co3": 1.69, "Rh1": 0.22, "Rh2": 0.07}, "spin_polarisation_at_fermi_level_percent": -74, "list_of_orders": [{"order": "parallel spins", "energy_meV_per_magnetic_atom": 0}, {"order": "spins opposed in none of the Co1–Co2 pairs at 2.65 Å and half of the Co2–Co3 pairs at 3.84 Å", "energy_meV_per_magnetic_atom": 7.3}, {"order": "spins opposed in none of the Co1–Co2 pairs at 2.65 Å and all of the Co2–Co3 pairs at 3.84 Å", "energy_meV_per_magnetic_atom": 34}, {"order": "spins opposed in all of the Co1–Co2 pairs at 2.65 Å and all of the Co2–Co3 pairs at 3.84 Å", "energy_meV_per_magnetic_atom": 47}]}, "structure": {"cell": {"a": 3.716, "b": 3.772, "c": 7.681}, "sites": [["Nb", "2q", 0, 0, 0.2436], ["Co", "1b", 0.5, 0, 0], ["Co", "1e", 0, 0.5, 0], ["Co", "1g", 0, 0.5, 0.5], ["Rh", "1d", 0.5, 0, 0.5], ["Rh", "2t", 0.5, 0.5, 0.2421]], "relaxed_in": "r²SCAN", "starting_structure": "a calculated one from the Alexandria database"}, "ground_state": {"method": "r²SCAN", "program": "dft", "energy_above_hull_meV_per_atom": 28}, "notes_on_the_results": {"notes": ["By their coarse meshes of k-points, the list's energies can be several meV off.", "The polarisation is averaged over about 0.1 eV, and is negative since it favours the minority spin.", "The opposed moments on Nb are too small to count in the order's name, and over 0.5 μB they would make it ferrimagnetic.", "This is the lowest state found from 17 collinear starts. The list's distances and energies, per Co, are from rougher runs with fewer k-points, on the structure relaxed from parallel spins. With the two compared states relaxed and with the full k-points, the best other state lies 6.6 meV per Co higher. The list leaves out further states, from +42 up."]}}